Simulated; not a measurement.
{"material": "amorphous SiO₂/largely crystalline HfO₂ with an oxide layer of 75% V and 25% Ti", "family": "dipole layers between amorphous silica and largely crystalline hafnia", "design": {"dopant": "V", "codopant": "Ti", "share": 25}, "added_cations_1e14_per_cm2": {"Ti": 1.81, "V": 5.44}, "method": "Learned potentials made this structure. NEP89 quenched the two films, and PET-MAD relaxed them, and then, with every mass set to 25 u, melted the middle of the stack at 5000 K, held it at 3200 K for 4.5 ps, cooled it to 1400 K in 9 ps and then to 100 K, and relaxed it. r²SCAN at 500 eV (PAW, Γ point, dipole correction) then relaxed it for up to 12 steps, towards 0.12 eV/Å. Atoms tagged 0 stayed where the potentials put them, and those tagged 2 moved as one body. The undoped stacks' and crystalline oxides' values were calculated beforehand in the DFT code, with the same PAW files. A threshold shift is the vacuum step of a blank, which is the same stack with a layer of HfO₂, less this stack's.", "check_against_measurements": "This method missed its check: for six elements, differences between mean shifts were 0.32 V off, where 0.25 was allowed and predicting no change gives 0.44. That supports a large change's direction, and not its size. The other quantities are unchecked. Measured with Ti alone, in other stacks: about +0.25 V for 1 nm of its oxide (Maeng et al., Applied Physics Letters 96, 082905, 2010). No measured shift was compared for V.", "limits": "There is no silicon channel, gate metal or fixed charge, and the layer was put at the interface by hand. The potentials have no explicit long-range electrostatics. PET-MAD's energies favour large dipoles more than r²SCAN's do, so it probably exaggerates differences between layers. The slab's free faces can set its gap. The melt's height is fixed by an assumed volume for each oxide, which the added thickness mostly repeats.", "note": "This is one small glass. Its step scatters from glass to glass by 0.6 to 1.2 V, depending on the layer, so only the mean of many is a prediction. A state's shares are as the DFT code divides it among the atoms, and another division would give other shares.", "zero_of_the_shifts": "The blank only adds HfO₂ to HfO₂, which should shift nothing, yet its vacuum step lies 0.26 ± 0.05 V from that of the stack with no layer, for an unknown cause. So the zero of these shifts is unsure by about that much, and those from the blank were mostly more negative than the measured ones. This layer's mean shift is negative from the blank and positive from the stack with no layer, so the calculation doesn't show which way it moves a threshold.", "threshold_shift_of_all_cells_V": {"mean": -0.222, "standard_error": 0.061, "cells": 125, "mean_from_the_stack_with_no_layer": 0.061}, "r2SCAN": {"vacuum_step_hafnia_less_silica_eV": -1.247, "slab_gap_eV": 2.245, "highest_filled_state_shares": {"Si": 0.0, "O": 0.95, "Hf": 0.04, "V": 0.0, "Ti": 0.0}, "lowest_empty_state_shares": {"Si": 0.01, "O": 0.27, "Hf": 0.01, "V": 0.72, "Ti": 0.0}, "threshold_shift_V": -0.548, "largest_force_left_eV_per_angstrom": 0.104, "dopants": {"Ti": {"effective_coordination_number": 4.38, "oxygen_bond_angstrom": 1.878, "share_of_its_oxygens_on_Si": 0.12, "share_of_its_oxygens_on_Hf": 0.62}, "V": {"effective_coordination_number": 3.8, "oxygen_bond_angstrom": 1.708, "share_of_its_oxygens_on_Si": 0.14, "share_of_its_oxygens_on_Hf": 0.55}}, "Si_O_Si_bridges": 46, "oxygens_on_one_Si": 4, "O_O_bonds": 0}, "structure_from_the_learned_potentials": {"cell_angstrom": [10.5, 10.5, 30.0], "elements": "Si O O Si O O Si O O O O O O O O O O O Si Si O Si O O O O Si Si O O Si O O Si Si O Si O Si Si O O O O Si Si O O O O O O O Si Si O O O Si Si Si O O Si O O O Si O O O Si O O O O Hf O O O O Hf O O O O Hf O O O O O O Hf O Hf O O Hf O O O O Hf Hf Hf Hf Hf O Hf Hf Hf Hf O Hf Hf Hf O Hf O O O O Hf O Hf O O O O O O O O O O Hf O O Hf O Hf O O O V O O V V O O O V Ti O O O O O O O V O O O V O Ti O O", "tags": "001001101000110110010000100110111011001001111000011011011100100101110101111211211112112222121222212212221121211121221122111221112212122211222112111111111111111111111111111", "positions_angstrom": [[9.808, 4.388, 6.14], [6.827, 3.411, 7.934], [9.708, 6.571, 12.144], [0.954, 9.727, 6.587], [6.502, 7.398, 5.591], [6.205, 4.568, 10.26], [3.045, 4.552, 9.379], [2.878, 5.903, 8.496], [8.514, 7.573, 9.932], [0.759, 0.532, 5.601], [5.803, 4.938, 6.143], [9.678, 7.114, 7.595], [2.924, 7.541, 11.722], [4.298, 0.772, 11.516], [9.866, 4.404, 7.754], [3.008, 8.36, 9.259], [9.6, 1.225, 12.037], [4.779, 7.23, 7.428], [6.358, 0.833, 6.575], [8.695, 0.106, 11.269], [8.28, 4.0, 5.745], [10.03, 7.358, 6.032], [0.396, 3.266, 5.647], [7.738, 0.859, 7.474], [5.776, 6.17, 12.281], [0.888, 8.255, 5.906], [6.811, 3.658, 6.337], [9.657, 7.796, 11.079], [2.041, 9.939, 11.133], [4.859, 0.7, 7.291], [10.403, 4.015, 9.226], [5.03, 6.901, 9.919], [6.039, 2.266, 12.664], [3.263, 0.778, 7.726], [5.828, 3.411, 9.196], [3.674, 4.908, 10.871], [3.914, 7.117, 8.771], [10.159, 9.804, 7.609], [5.849, 1.266, 11.376], [6.037, 6.415, 6.786], [4.265, 3.652, 8.752], [3.871, 3.026, 14.461], [6.013, 1.999, 9.954], [1.539, 4.011, 9.368], [5.165, 5.639, 10.898], [0.844, 1.93, 6.452], [7.196, 6.24, 7.945], [6.655, 10.052, 5.594], [10.175, 5.834, 5.465], [1.739, 1.926, 11.498], [9.579, 5.036, 10.19], [2.39, 1.992, 7.015], [0.616, 7.903, 10.377], [2.793, 0.834, 10.879], [7.415, 8.677, 5.988], [9.21, 9.167, 11.812], [10.108, 2.611, 9.989], [3.071, 1.034, 9.301], [9.21, 0.554, 8.121], [8.287, 7.394, 8.363], [0.146, 2.351, 11.506], [6.299, 2.237, 5.73], [8.869, 8.301, 5.344], [2.119, 8.424, 10.614], [10.222, 1.77, 7.652], [8.002, 4.73, 12.541], [7.074, 0.21, 11.509], [6.924, 5.661, 13.328], [7.6, 8.695, 7.631], [8.968, 0.237, 9.676], [2.43, 9.941, 7.255], [9.438, 5.001, 11.823], [5.726, 2.081, 19.706], [8.873, 8.221, 20.083], [6.185, 5.34, 21.036], [6.182, 8.96, 24.645], [2.508, 9.34, 18.61], [0.592, 0.054, 14.469], [2.683, 8.963, 24.647], [5.927, 10.112, 16.643], [9.657, 5.472, 21.006], [9.553, 9.558, 18.802], [9.705, 0.229, 16.927], [4.428, 6.557, 22.642], [3.117, 7.435, 19.369], [8.342, 2.76, 17.154], [4.426, 2.56, 24.219], [9.68, 6.521, 24.604], [0.93, 9.282, 22.833], [2.68, 3.708, 24.656], [8.153, 3.13, 19.862], [6.178, 1.267, 24.589], [6.171, 3.939, 18.162], [2.68, 10.397, 23.113], [0.922, 1.312, 22.634], [6.182, 10.398, 23.116], [4.426, 1.307, 22.633], [6.445, 6.967, 16.744], [9.681, 10.401, 23.119], [9.682, 8.965, 24.651], [2.61, 10.227, 16.86], [4.431, 9.28, 22.828], [7.93, 1.311, 22.637], [4.432, 7.814, 24.223], [1.084, 1.387, 20.499], [7.717, 1.304, 20.47], [0.928, 2.559, 24.224], [3.105, 6.295, 17.586], [6.175, 3.708, 24.646], [0.902, 5.078, 20.139], [7.922, 6.532, 20.454], [7.686, 0.856, 16.653], [7.933, 7.814, 24.224], [0.612, 8.299, 18.072], [6.178, 5.148, 23.122], [2.679, 5.149, 23.129], [4.465, 6.284, 20.51], [8.279, 5.528, 18.742], [0.931, 7.816, 24.228], [9.678, 1.269, 24.594], [6.035, 7.482, 19.73], [3.223, 2.279, 19.875], [6.276, 10.497, 21.076], [9.68, 5.151, 23.13], [7.933, 6.56, 22.641], [4.094, 9.661, 15.802], [9.631, 0.497, 20.77], [0.932, 0.076, 19.032], [7.931, 4.034, 22.836], [7.934, 9.282, 22.831], [2.674, 5.288, 21.059], [2.68, 6.52, 24.6], [4.437, 9.883, 19.032], [2.676, 1.266, 24.584], [0.929, 4.035, 22.841], [6.183, 6.518, 24.594], [6.122, 8.493, 17.975], [1.196, 5.714, 18.257], [4.426, 4.031, 22.831], [7.928, 2.562, 24.223], [9.678, 3.71, 24.656], [4.467, 0.71, 20.5], [7.827, 0.329, 18.718], [0.926, 6.562, 22.646], [4.029, 4.952, 18.931], [7.808, 3.894, 18.359], [3.626, 8.447, 14.305], [4.077, 5.072, 16.266], [5.316, 1.984, 14.237], [9.871, 9.995, 15.312], [1.114, 7.704, 13.596], [4.648, 0.481, 14.292], [8.295, 0.082, 14.861], [2.63, 7.344, 13.452], [8.086, 7.192, 15.984], [6.403, 2.085, 15.471], [2.599, 10.469, 20.979], [9.3, 5.947, 16.443], [9.858, 8.213, 15.592], [3.192, 5.595, 13.752], [4.122, 8.055, 17.127], [8.125, 8.613, 17.466], [4.489, 3.144, 18.811], [7.565, 6.819, 14.216], [10.445, 3.788, 12.294], [4.095, 2.524, 17.421], [4.275, 4.69, 14.677], [5.979, 4.719, 14.317], [0.315, 6.96, 16.791], [1.89, 6.742, 16.014], [0.641, 3.189, 19.919]]}, "structure_after_r2SCAN": {"cell_angstrom": [10.5, 10.5, 30.0], "elements": "Si O O Si O O Si O O O O O O O O O O O Si Si O Si O O O O Si Si O O Si O O Si Si O Si O Si Si O O O O Si Si O O O O O O O Si Si O O O Si Si Si O O Si O O O Si O O O Si O O O O Hf O O O O Hf O O O O Hf O O O O O O Hf O Hf O O Hf O O O O Hf Hf Hf Hf Hf O Hf Hf Hf Hf O Hf Hf Hf O Hf O O O O Hf O Hf O O O O O O O O O O Hf O O Hf O Hf O O O V O O V V O O O V Ti O O O O O O O V O O O V O Ti O O", "tags": "001001101000110110010000100110111011001001111000011011011100100101110101111211211112112222121222212212221121211121221122111221112212122211222112111111111111111111111111111", "positions_angstrom": [[9.808, 4.388, 6.14], [6.827, 3.411, 7.934], [9.693, 6.582, 12.154], [0.954, 9.727, 6.587], [6.502, 7.398, 5.591], [6.211, 4.599, 10.256], [3.04, 4.549, 9.378], [2.878, 5.903, 8.496], [8.508, 7.573, 9.932], [0.759, 0.532, 5.601], [5.803, 4.938, 6.143], [9.678, 7.114, 7.595], [2.885, 7.532, 11.778], [4.272, 0.751, 11.535], [9.866, 4.404, 7.754], [3.005, 8.349, 9.288], [9.588, 1.236, 12.041], [4.779, 7.23, 7.428], [6.358, 0.833, 6.575], [8.693, 0.112, 11.266], [8.28, 4.0, 5.745], [10.03, 7.358, 6.032], [0.396, 3.266, 5.647], [7.738, 0.859, 7.474], [5.734, 6.118, 12.337], [0.888, 8.255, 5.906], [6.811, 3.658, 6.337], [9.648, 7.799, 11.079], [2.022, 9.932, 11.145], [4.859, 0.7, 7.291], [10.39, 4.033, 9.235], [5.014, 6.897, 9.939], [5.971, 2.096, 12.846], [3.263, 0.778, 7.726], [5.832, 3.423, 9.212], [3.665, 4.902, 10.872], [3.914, 7.117, 8.771], [10.159, 9.804, 7.609], [5.828, 1.25, 11.447], [6.037, 6.415, 6.786], [4.265, 3.652, 8.752], [3.881, 2.872, 14.655], [5.998, 2.056, 10.059], [1.527, 4.024, 9.369], [5.154, 5.634, 10.92], [0.844, 1.93, 6.452], [7.196, 6.24, 7.945], [6.655, 10.052, 5.594], [10.175, 5.834, 5.465], [1.723, 1.928, 11.482], [9.551, 5.038, 10.208], [2.39, 1.992, 7.015], [0.611, 7.891, 10.385], [2.777, 0.824, 10.879], [7.415, 8.677, 5.988], [9.215, 9.175, 11.801], [10.095, 2.624, 9.99], [3.072, 1.017, 9.304], [9.21, 0.554, 8.121], [8.287, 7.394, 8.363], [0.132, 2.362, 11.507], [6.299, 2.237, 5.73], [8.869, 8.301, 5.344], [2.113, 8.412, 10.643], [10.222, 1.77, 7.652], [7.983, 4.747, 12.592], [7.075, 0.209, 11.505], [6.87, 5.618, 13.408], [7.6, 8.695, 7.631], [8.972, 0.243, 9.676], [2.43, 9.941, 7.255], [9.411, 5.011, 11.846], [5.535, 1.781, 20.029], [8.628, 7.893, 20.319], [5.948, 5.04, 21.328], [5.942, 8.639, 24.95], [2.321, 9.033, 18.808], [0.428, -0.183, 14.737], [2.444, 8.642, 24.952], [5.72, 9.861, 16.924], [9.426, 5.153, 21.314], [9.359, 9.267, 19.098], [9.567, -0.028, 17.238], [4.189, 6.237, 22.948], [2.928, 7.131, 19.604], [8.146, 2.437, 17.466], [4.187, 2.239, 24.524], [9.44, 6.2, 24.909], [0.691, 8.961, 23.139], [2.44, 3.387, 24.961], [7.958, 2.808, 20.177], [5.938, 0.946, 24.895], [5.997, 3.668, 18.516], [2.441, 10.076, 23.418], [0.683, 0.991, 22.939], [5.943, 10.077, 23.422], [4.186, 0.986, 22.938], [6.305, 6.75, 16.916], [9.442, 10.081, 23.425], [9.442, 8.644, 24.956], [2.421, 9.904, 17.05], [4.192, 8.959, 23.133], [7.691, 0.99, 22.942], [4.192, 7.493, 24.528], [0.854, 1.056, 20.803], [7.478, 0.983, 20.772], [0.688, 2.239, 24.529], [2.942, 5.979, 17.841], [5.935, 3.388, 24.952], [0.678, 4.764, 20.442], [7.704, 6.199, 20.743], [7.523, 0.537, 16.939], [7.693, 7.493, 24.529], [0.394, 7.991, 18.362], [5.939, 4.827, 23.428], [2.439, 4.828, 23.434], [4.234, 5.976, 20.791], [8.14, 5.207, 19.028], [0.691, 7.495, 24.534], [9.439, 0.948, 24.899], [5.822, 7.137, 19.944], [3.024, 1.991, 20.134], [6.034, 10.178, 21.375], [9.441, 4.83, 23.435], [7.694, 6.239, 22.947], [3.947, 9.387, 16.023], [9.414, 0.164, 21.047], [0.763, -0.239, 19.316], [7.691, 3.713, 23.142], [7.695, 8.962, 23.136], [2.449, 4.988, 21.35], [2.441, 6.2, 24.905], [4.201, 9.613, 19.305], [2.437, 0.946, 24.89], [0.69, 3.714, 23.147], [5.944, 6.197, 24.899], [5.938, 8.196, 18.221], [1.005, 5.398, 18.565], [4.186, 3.71, 23.136], [7.689, 2.241, 24.529], [9.438, 3.39, 24.961], [4.236, 0.417, 20.796], [7.628, 0.033, 19.013], [0.687, 6.242, 22.951], [3.821, 4.635, 19.205], [7.635, 3.578, 18.673], [3.665, 8.142, 14.481], [4.045, 4.92, 16.452], [5.232, 1.726, 14.412], [9.754, 9.727, 15.632], [1.169, 7.442, 13.811], [4.478, 0.255, 14.509], [8.161, -0.248, 15.16], [2.676, 7.155, 13.497], [7.935, 7.022, 16.16], [6.323, 1.786, 15.642], [2.378, 10.198, 21.315], [9.055, 5.717, 16.662], [9.78, 7.95, 15.869], [3.21, 5.425, 13.866], [3.949, 7.776, 17.372], [7.932, 8.42, 17.671], [4.308, 2.834, 19.11], [7.478, 6.764, 14.337], [10.424, 3.795, 12.3], [3.972, 2.238, 17.689], [4.271, 4.544, 14.857], [5.95, 4.652, 14.407], [0.122, 6.619, 17.121], [1.691, 6.412, 16.335], [0.439, 2.872, 20.242]]}, "run_times": ["melt and quench of 2 cells with the learned potential PET-MAD, 64 runs (171 atoms): 2,806 to 5,474 s each on 4 vCPUs (AMD EPYC, Intel Xeon).", "r²SCAN relaxation, 127 runs (171 atoms): 115 to 875 s each on 16 vCPUs (AMD EPYC, Intel Xeon).", "HSE06 single point, 4 runs (171 atoms): 516 to 1,240 s each on 16 vCPUs (AMD EPYC, Intel Xeon)."]}